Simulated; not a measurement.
{"property": "how strain changes a point defect's energies", "host": "WC-type TaN", "formula": "TaN", "defect": "P on a site of Ta", "symbol": "P_Ta", "method": "Plane-wave PAW DFT, in a supercell of 96 sites with 5×5×4 k-points, Methfessel–Paxton smearing of 0.2 eV and the defect's own symmetry, at 0 K and without vibrations, dispersion or spin–orbit coupling. It started on that site and was rattled and relaxed, and no other site was searched. PBEsol relaxed the atoms to 0.005 eV/Å without strain, and to 0.01 at each strain of the series. r²SCAN and RPBE each moved the atoms again, without strain. Each method has its own lattice and elastic constants, and its cutoff's middle is 510 eV in PBEsol, 570 eV in r²SCAN and 510 eV in RPBE. Each relaxed cell was searched for lower electronic states of that symmetry. A strained one starts from the unstrained structure and magnetic order, so another form may come lower under strain. Dipoles come from the stress less the perfect supercell's, averaged over the defect's own symmetry.", "known_error": "On about 4×4×4 k-points the main method (PBEsol, or RPBE in Fe, Co and Ni) missed 63 measured volumes of solutes and vacancies in elemental metals by just over 25% of their mean size on average, with every clear sign right, which narrowly fails a mark that was set beforehand. It was worst in iron and for both vacancies that were checked, whose contractions came out about twice the measured ones. No compound was checked. The series' departures from straight lines depend on the k-mesh, and are unsure.", "definitions": "Strain and stress are positive in tension. The conventional cell's a lies along x and its b in the plane of x and y, and tensors are listed as xx, yy, zz, yz, xz and xy. The elastic dipole is minus the formation energy's slope in the strain, with the atoms' chemical potentials fixed. The relaxation volume is that energy's slope in the pressure, where 1 Å³ is 6.24 meV/GPa. It's the crystal's change of volume at a fixed number of sites. An atom's listed neighbours are only its nearest, and may leave out bonds that are over about a tenth longer. Under biaxial strain the crystal is a film on the named plane with a free face, and under uniaxial stress a bar along the named direction with free sides, both by linear elasticity. Slopes are for the printed orientation under each equivalent plane or direction. The series takes at each sign the one that lowers the energy most, as if the defect could turn.", "notes": ["In this host the slopes under biaxial strain or uniaxial stress may depend on the k-mesh. In three of eight repeats on a finer k-mesh in non-cubic metals, a single defect's slope under biaxial strain or uniaxial stress moved by 12 to 17%, while its volume held."], "host_crystal": {"space_group": "P-6m2", "a_b_c_Å": {"PBEsol": [2.924, 2.924, 2.871], "r²SCAN": [2.936, 2.936, 2.885], "RPBE": [2.964, 2.964, 2.913]}, "volume_per_atom_Å3": {"PBEsol": 10.63, "r²SCAN": 10.77, "RPBE": 11.08}, "bulk_modulus_GPa": {"PBEsol": 359, "r²SCAN": 356, "RPBE": 319}, "elastic_constants_in_PBEsol_GPa": {"C11": 666, "C12": 216, "C13": 156, "C33": 852, "C44": 254, "C66": 225}}, "structure_in_PBEsol": {"point_group_within_0.04_Å": "mm2", "in_words": "One P has 2 N at 2.09 Å, and lies 0.29 Å from a site of Ta, which in the perfect crystal has 6 neighbours at a mean 2.22 Å.", "nearest_atoms_Å": ["P 0.00 0.00 0.00", "N 0.00 1.45 1.51", "N 0.00 1.45 -1.51"]}, "change_in_the_cell's_moment_μB": {"PBEsol": 0.0, "r²SCAN": 0.3, "RPBE": 0.0}, "guest's_moment_μB": {"PBEsol": 0.0, "r²SCAN": 0.0, "RPBE": 0.0}, "Bader_charges_and_volumes_in_PBEsol": "P +0.25 e and 12.9 Å³; the perfect host's N -1.57 e and 9.6 Å³; the perfect host's Ta +1.57 e and 11.6 Å³", "elastic_dipole_eV": {"PBEsol": [-0.6, -2.8, 0.9, 0.0, 0.0, 0.0], "r²SCAN": [1.5, 2.6, 0.8, 0.0, 0.0, 0.0], "RPBE": [1.5, 0.2, 1.1, 0.0, 0.0, 0.0]}, "relaxation_volume_Å3": {"PBEsol": -0.4, "r²SCAN": 0.8, "RPBE": 0.5}, "slopes_of_the_formation_energy": {"meV_per_%_of_biaxial_strain": {"(0 0 1)": {"PBEsol": 38, "r²SCAN": -38, "RPBE": -13}}, "meV_per_%_of_strain_under_uniaxial_stress": {"[1 0 0]": {"PBEsol": -1, "r²SCAN": -6, "RPBE": -13}, "[1 1 0], [0 1 0]": {"PBEsol": 20, "r²SCAN": -17, "RPBE": 0}}}, "agreement_of_the_methods": "Each of the defect's volumes and slopes has 3 methods. Of the 4 that aren't close to zero, they differ on the sign of 3 (the volume of the defect, the biaxial slope for the defect on (0 0 1) and the uniaxial slope for the defect on [1 1 0]), and their range is a median 170% of the largest size.", "series_in_PBEsol": {"hydrostatic_pressure": {"volume_change_%": [-1.5, 0.0, 1.5], "pressure_GPa": [5.57, 0.0, -5.19], "defect": {"change_in_formation_energy_meV": [-28, 0, 5], "mean_distance_from_P_to_its_2_nearest_N_Å": [2.324, 2.087, 2.058]}}, "biaxial_strain_on_(0 0 1)": {"strain_%": [-2.0, -1.0, 0.0, 1.0, 2.0], "stress_GPa": [-17.87, -8.59, 0.0, 7.93, 15.24], "volume_change_per_unit_strain": 1.63, "defect": {"change_in_formation_energy_meV": [-216, -86, 0, 5, -49], "mean_distance_from_P_to_its_2_nearest_N_Å": [2.315, 2.331, 2.087, 2.011, 1.971]}}, "uniaxial_stress_along_[1 0 0]_unless_another_is_named": {"strain_%": [-1.0, 0.0, 1.0], "stress_GPa": [-6.01, 0.0, 5.63], "volume_change_per_unit_strain": 0.58, "defect": {"direction": ["[1 1 0]", null, "[1 0 0]"], "change_in_formation_energy_meV": [-35, 0, -6], "mean_distance_from_P_to_its_2_nearest_N_Å": [2.288, 2.087, 2.067]}}}, "run_times": ["PBEsol relaxation, in the DFT code (96 atoms): 161 s on 32 vCPUs (AMD EPYC).", "PBEsol relaxation and search for lower states of the perfect supercell, in the DFT code (96 atoms): 102 s on 32 vCPUs (AMD EPYC).", "PBEsol relaxation and search for lower states, in the DFT code, 2 runs (96 atoms): 325 to 507 s each on 32 vCPUs (AMD EPYC).", "PBEsol relaxations and searches for lower states under strain of the perfect supercell, in the DFT code, 4 runs (96 atoms): 244 to 981 s each on 32 vCPUs (AMD EPYC, Intel Xeon).", "PBEsol relaxations and searches for lower states under strain, in the DFT code, 3 runs (96 atoms): 1,586 to 2,347 s each on 32 vCPUs (AMD EPYC, Intel Xeon).", "r²SCAN relaxation and search for lower states of the perfect supercell, in the DFT code (96 atoms): 177 s on 32 vCPUs (AMD EPYC).", "r²SCAN relaxation and search for lower states, in the DFT code (96 atoms): 1,479 s on 32 vCPUs (AMD EPYC).", "RPBE relaxation and search for lower states of the perfect supercell, in the DFT code (96 atoms): 99 s on 32 vCPUs (AMD EPYC).", "RPBE relaxation and search for lower states, in the DFT code (96 atoms): 1,592 s on 32 vCPUs (Intel Xeon)."]}